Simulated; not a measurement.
{"film": "MoSi2", "face": "tetragonal MoSi₂(110)", "precursor": "Mo((CH3)3CN)2(N(CH3)2)2", "co_reactants": ["SiHCl3", "H2"], "about": "A calculated cycle of thermal atomic layer deposition (ALD), in growth on one face of the film itself, so it says nothing of nucleation on another material. Its values are calculated, and use a measurement only where they say so. The precursor and the process may never have been tried, and volatility wasn't calculated. * marks an adsorbed species, (g) a gas and (s) a solid. Formulas show which atoms are joined, and no multiple bonds.", "caveat": "In rev-vdW-DF2's tests of this slab with Cl, CO and an adatom, a finer k-mesh than the energies' moved an energy of adsorption by up to 0.005 eV (0.2%), a wider cell (where the site was the same) by 0.007 eV (0.3%), and more held layers by 0.04 eV (2.1%), where the percentages are of those energies' mean size. The film is taken to be this form of the crystal, though it may grow in another, or be amorphous.", "series": ["Thermal ALD on tetragonal MoSi₂(110) with SiHCl3 and then H2, in which the metal's precursor changes", "Thermal ALD on tetragonal MoSi₂(110) from Mo((CH3)3CN)2(N(CH3)2)2, in which the co-reactant changes", "Thermal ALD from Mo((CH3)3CN)2(N(CH3)2)2 and SiHCl3 and then H2, in which the film or its face changes"], "conditions": "Mo((CH3)3CN)2(N(CH3)2)2 at 10 Pa for 2 s, then SiHCl3 at 100 Pa for 10 s, then H2 at 100 Pa for 10 s, each followed by 5 s in vacuum.", "method": {"slab": "The slab was cut from the crystal at rev-vdW-DF2's lattice (a = 3.215, c = 7.867 Å), and is 6.8 Å thick, with its lowest 50% of atoms held and Mo and Si outermost. In rev-vdW-DF2 its surface energy is 8% above that of the lowest face that was tried, (112), at chemical potentials midway between those of the film's equilibria with its two neighbouring solids.", "dft": "Plane-wave PAW DFT in our DFT code. Each adsorbed fragment and each step was calculated alone on a slab about 11 to 14 Å wide. Learned potentials proposed poses and paths, and rev-vdW-DF2 gave the structures and the adsorbates' harmonic vibrations. r²SCAN+rVV10, optB88-vdW and RPBE are single points on those. optB88-vdW is close kin to rev-vdW-DF2, so their agreement shows little. RPBE has no dispersion, and can leave a molecule unbound on those structures, which acts as a false barrier to its landing, so its kinetics means little for bulky precursors.", "network": "The steps were listed by rule: the loss of each ligand, the scissions of small fragments, chosen transfers of H and of ligands, and the ways to volatile products. A step outside that list may be faster. A metal complex or silane that any of our cycles doses is taken only in the pose in which it lands, even where a step makes it on the face. Some have a form that is lower by 0.2 to about 2 eV, so such a step can be far too slow. A larger ligand breaks down only by the one or two routes that a rough search with the learned potential PET-MAD found easiest, and takes H in one order. That choice matters: for one Ru precursor, adding other cycles' carbon fragments cut the growth 7 to 600 times, and the precursor's own deposition thousands of times.", "rates": "Harmonic transition-state theory, on the adsorbates' own modes less a saddle's lowest, with those under 50 cm⁻¹ raised to that, and ideal gases with their full entropy. There's no tunnelling, and equivalent paths count once. Diffusion and a molecule's landing in its adsorbed state are assumed to have no barrier. An atom joins or leaves a solid, with no barrier, as a bare adatom. On a flat face a lone one usually lies well above the solid, so the last ligand may leave more easily at a real step or island. A metal atom can also do so with one of the face's O, as at a kink, and in a further run with one halogen. Either can give etching, which may or may not be real. Where DFT's layers of a compound film's own elements, or of Al or Zn, gather into islands, atoms also pass straight between those and the solids, which can speed etching as well as growth, though a step's values are a lone adatom's. Other atoms first have to leave theirs.", "simulation": "Our own mean-field rate equations, with 15 sites a nm² and nothing fitted to measurements, ran from the clean face for up to 100 cycles. Residues can go on building up for thousands, so even a growth that isn't marked as still changing may later fall, or stop. By-products never return, one with a metal, Si or B but no C or H leaves no faster than its vapour pressure in that functional allows (where it isn't also a reactant, and the calculated solids and 100 Pa of O2 can make it up; RPBE's is often many powers of ten above the others', and can give false etching), and the face keeps its structure. In a cycle, residues stay on top and block the face, and a solid that their chemical potentials favour is only noted. The precursor was also run by itself, on the steps that all its cycles on this face share, and once more with its metal's carbides, nitrides, oxides and phosphides free to grow and one atomic layer of the film within reach. Any carbon of its own can also become graphite, with no barrier, in a third such run, and in no other. In those three its own O, and its N except on a nitride, are crowded as its other fragments are. No other solid has a surface of its own, so the model can miss the growth of an oxide that ends a real window. The cycles ended sooner only where they repeated exactly, or were very slow to integrate. Any others are marked as still changing if their deposit varied by over 5% plus 0.005 atoms a nm² in the last 30, unless they swing. A swing's mean can depend on the time steps. The metal and each calculated compound of the film's two elements can grow, with no barrier to nucleation or to mixing, though a bare metal atom reaches a compound only through its pure solid, and one atomic layer of the earlier film can react in each cycle, or in the whole of a reactant's run by itself. Many windows rest on that depth. Si or B that nothing takes up stays adsorbed, so its dose limits itself by assumption. Bare foreign adatoms that are under 1e-20 a site name no solid, unless the face also holds islands of them, or bare carbon chains.", "crowding": "A fragment's binding weakens as in DFT's layers of it, or of one with the same two or more atoms other than H, and steeply beyond the densest, which a small cell can make too sharp for a large ligand. Any other, and NH3, is raised by the layer's spreading pressure times its van der Waals footprint, and if it's volatile by at most its binding. Any attraction in DFT's layers is left out, unless single atoms gather into islands. A gas with a calculated vapour pressure counts as volatile above 1e-4 Pa, a sharp switch that can itself start or stop the growth. Only this cycle's own layers lend their curves, so another cycle on this face may crowd the same fragment differently. A molecule that may lie on top of the layer takes almost no room, so one that evaporates slowly can pile up past a layer. A metal complex's saddle is raised as its reactants are, and any other by the mean of its two sides. There are no hydrogen bonds between unlike species, so NH3 and H2O are hindered too much. In 5678 of our rev-vdW-DF2 calculations of a fragment or a saddle in a layer of another, made after this rule was chosen, the mean rise was 0.52 eV, and 0.80 eV by this rule, whose mean error was 0.50 eV (77% of the rises' mean size). 40% of those layers were of O, CO, Cl or F, and 75% on pure metals. A full layer can jam, since a step's products need their whole size in it, which can give a false lack of growth. Growth can be very sensitive to those sizes: making one residue 7% smaller cut one cycle's a hundredfold, and giving fragments that differ only in H their own sizes, in place of one, moved some onsets by over 200 K, in several functionals alike. The model also assumes that H crowds only H, that bare metal atoms crowd only each other, that a co-reactant's own O, N, halogen, Si, B, Al or Zn species crowd only each other (but for O beside a halide or oxide precursor), and that all the rest crowd each other. In DFT's layers those groups do crowd each other. The assumption stands in for a real layer's defects and for reactions on top of it, so the groups' amounts can add up to more than a real face holds. One further run has a single group. Where a layer was calculated in two cells, and its lone fragment binds more strongly in the wider one than in the narrower, that gain is left out, as is any smaller repulsion."}, "checks_against_measurements": ["This model missed our pass mark against published processes (70% of each outcome right, and temperatures within 50 K, better than guessing their median and 75% in order). So did an earlier version, whose cases guided its changes. It ran at its own doses, on flat faces, and is fitted to no case, but wasn't built blind to any. Growth counted, self-limited or not, at any temperature that the paper tried, unless one foreign solid stayed favoured. The figures are rev-vdW-DF2's. Its new cases are too few for a pass. Of 6 processes that grew the metal, it grew it in 3, but all of those are just old cases with one more dose. In 6 that grew an oxide or a nitride, it grew no metal, but nothing else either. For 7 precursors, its temperatures of decomposition were a mean 219 K from the published ones (42% of the absolute temperature; +162 K with its sign), or 120 K (23%; +40 K) if their carbon can become graphite, against 85 K for guessing their median. Many of the published ones are only upper bounds, and one is disputed. On the old cases, which are no test of the changes, it grew the metal in 19 of the 24 that did (RPBE in 4, and rev-vdW-DF2 in 2 if every adsorbate crowds every other), and wrongly in 3 of the 11 that didn't. It was off by 78 K (16%; +58 K) in 18 lowest reported temperatures of growth, against 47 K for guessing, and by 267 K (50%; +255 K) in 8 of decomposition, or 126 K (24%; +37 K) with graphite, against 86 K. Temperatures outside 50 to 650 °C count as those ends, and without graphite 9 of the 15 precursors didn't decompose below 650 °C. Most of the processes that grew the metal burn the ligands of Ru, Rh or Ir, and none confirms the model's growth from a chloride, or of a silicide or an aluminide.", "The model also missed our pass mark on published processes for Co, Cu, Ni, Pt, W and four nitrides, with no silicide or aluminide among them. They were listed beforehand, but the model was then changed after runs on closely related cycles, and a few weren't calculated. In rev-vdW-DF2 it grew the metal in 13 of 15 that did (7 if every adsorbate crowds every other, and 4 in RPBE), though two of those were only a Cu precursor's own decomposition. The count stayed at 13 until more of nitrogen's steps were added, which made it 14, but that came after these results had been seen, so the gain is no test. It grew the metal in just 2 of 12 more that had been set aside as poorer tests. It grew a conducting nitride in 2 of 10 that did, and only from 450 °C. Of 28 that gave an oxide, another nitride or nothing, it wrongly grew the conductor in 11 (4 with that crowding), and nothing in 14. With O₂ or O₃ as the only co-reactant, all 12 processes of Co, Cu, Ni and W really gave oxides, but it gave the metal in 7. It was off by a mean 122 K (23% of the absolute temperature; +89 K with its sign) in 11 lowest reported temperatures of growth, most of all on the nitrides, against 79 K for guessing their median. In 11 temperatures of decomposition, many only bounds and none on Cu or Ni, it was off by 264 K (51%; +264 K), or 135 K (26%; +84 K) with graphite, against 66 K. Those figures count as 650 °C the 2 that didn't grow below that, and the 7 that didn't decompose (1 with graphite).", "Against the tabulated enthalpies of 26 whole reactions of 12 precursors (halides, carbonyls and RuO₄), for each molecule of precursor, the mean absolute error was 1.57 eV (47% of the mean size) in rev-vdW-DF2, 1.59 (47%) in r²SCAN+rVV10, 1.94 (57%) in optB88-vdW and 1.76 (52%) in RPBE. Every one was too far uphill in every method, so the methods' spread doesn't show this error. VASP repeated three of them in all but RPBE, and was a further 0.05 to 0.36 eV uphill (2% to 13% of the error). In rev-vdW-DF2, 93 differences between them of over 0.3 eV (5.1 on average) were 15% off, and 95% had the right sign. So rev-vdW-DF2 missed our pass mark (0.5 eV and 15%). For 3 that burn two precursors' ligands, the mean absolute error was 5.53 eV (8.9% of the mean size) in rev-vdW-DF2, 4.46 (7.1%) in r²SCAN+rVV10, 5.67 (9.1%) in optB88-vdW and 4.88 (7.8%) in RPBE. So rev-vdW-DF2 missed our pass mark (the same).", "Against 15 barriers of small molecules on Ru, Rh, Ir and NiAl, derived from measurements (three are those of functionals that match molecular beams, one of them RPBE), the mean absolute error was 0.41 eV (46% of the mean size) in rev-vdW-DF2, 0.50 (55%) in r²SCAN+rVV10, 0.35 (39%) in optB88-vdW and 0.16 (18%) in RPBE. On average rev-vdW-DF2 put the 7 from the gas 0.56 eV (77%) too low, the 5 splittings on the surface 0.29 eV (31%) too low and the 3 recombinations 0.28 eV (22%) too high. In rev-vdW-DF2, 29 differences between them of over 0.2 eV (0.87 on average) were 58% off, and 86% had the right sign. So rev-vdW-DF2 missed our pass mark (0.2 eV and 25%, with differences under 50% off and 85% right in sign). RPBE met it. Trends between faces are barely tested. No measured case had a halogen, a precursor or a large ligand, or was on Mo or a silicide.", "Against 9 binding energies of H, O and small molecules on Ru, Rh and Ir, derived from measurements, the mean absolute error was 0.33 eV (29% of the mean size) in rev-vdW-DF2, 0.49 (43%) in r²SCAN+rVV10, 0.33 (29%) in optB88-vdW and 0.29 (25%) in RPBE. In rev-vdW-DF2, all of them were too strong. RPBE's error is mostly that of NH₃ and two alkanes, which it binds too weakly or not at all. In rev-vdW-DF2, 7 differences between them of over 0.2 eV (0.61 on average) were 25% off, and 100% had the right sign. So rev-vdW-DF2 missed our pass mark (0.2 eV and 25%, with differences under 50% off and 85% right in sign). Trends between faces are barely tested. No measured case had a halogen, a precursor or a large ligand, or was on Mo or a compound."], "this_network": {"fragments": 97, "steps": {"with a saddle": 138, "with no saddle on their lowest proposed path": 5, "with an estimated top": 4, "dropped, since a fragment of theirs falls apart by itself": 1}, "layers": 19}, "how_steps_are_given": "Each functional's list is the reaction energy and the barrier (electronic, in eV), and log10 of the rate constant per second at 200, 300 and 400 °C. All are for the bare face, and count from reactants that lie apart, so crowding changes them. A rate is the constant times each reactant's coverage, and a landing's is for one site at its dose's pressure. The bonds and the prefactor are rev-vdW-DF2's, and the prefactor goes with the electronic barrier at 300 °C. The lists of fastest steps rank only scissions, chosen transfers and desorption, and not additions or most other reverse steps, which may be faster.", "cycle": {"simulation": "rev-vdW-DF2's at 400 °C", "outcome": "self-limited growth, with solid Si3N4 favoured", "its last cycle's balance for each Mo atom, to two figures, without traces but with side reactions, which an endless supply of gas can make huge": "Mo((CH3)3CN)2(N(CH3)2)2(g) + 520000 SiHCl3(g) → MoSi2(s) + 260000 SiCl4(g) + 2 CH3C(CH2)CH3(g) + 200 SiH2Cl2(g) + 0.28 CH3NCH2(g) + 260000 SiCl2(g) + 0.26 C2H2(g) + 1.9 HCN(g) + 260000 H2(g) + 0.92 N2(g) + 0.95 CH4(g) + 37 HCl(g)", "route": "One closed route along that cycle's net flows, for one unit of MoSi2. Others run beside it, so its net reaction needn't be the balance. On balance this route takes up no H2.", "net": {"reaction": "Mo((CH3)3CN)2(N(CH3)2)2(g) + 5 SiHCl3(g) → MoSi2(s) + 3 SiCl4(g) + 2 CH3C(CH2)CH3(g) + 4 HCN(g) + 6 H2(g) + 3 HCl(g)", "electronic energy, and free energy at 200, 300 and 400 °C with each gas at 1 bar, in eV": {"rev-vdW-DF2": [9.72, 0.5, -1.1, -2.7], "r²SCAN+rVV10": [10.62, 1.39, -0.2, -1.81], "optB88-vdW": [10.13, 0.91, -0.69, -2.29], "RPBE": [8.22, -1.0, -2.6, -4.2]}, "agreement": "The functionals agree on the sign at 300 °C, where they differ by up to 2.40 eV, or 209% of its mean size.", "by_other_methods": {"about": "Enthalpy at 298 K, partly from measurement. The gases and the solid's free atoms are in each method, in Gaussians, with rev-vdW-DF2's vibrations. The atoms condense by their elements' measured enthalpies of sublimation (CRC Handbook, 2000), and a compound forms from its elements in rev-vdW-DF2. It has no spin–orbit coupling, whose lowering of a heavy atom would put deposition further downhill. No rate or simulation uses it. Against the tabulated enthalpies of 12 reductions of gaseous halides and oxides by H₂, the mean absolute error was 0.46 eV (20% of the mean size) in ωB97M-V, 0.55 (23%) in ωB97M(2) and 0.35 (15%) in CCSD(T). So ωB97M-V missed our pass mark (0.5 eV and 15%). On the 26 reactions by which the slabs' methods were checked, the mean absolute error was 0.72 eV (21% of the mean size) in ωB97M-V, 0.85 (25%) in ωB97M(2) and 0.32 (9.4%) in CCSD(T). On the 3 that burn ligands, the mean absolute error was 1.68 eV (2.7% of the mean size) in ωB97M-V, 1.68 (2.7%) in ωB97M(2) and 0.32 (2.1%) in CCSD(T) (on the 1 that gave a value). No scored case had Rh or Ir.", "enthalpy_at_25_°C_eV": {"ωB97M-V": 6.65, "ωB97M(2)": 7.24}}}, "doses": [{"dose": "Mo((CH3)3CN)2(N(CH3)2)2", "sum": "Mo((CH3)3CN)2(N(CH3)2)2(g) + 2 Si* → MoSi2(s) + 2 CH3C(CH2)CH3(g) + 2 HCN(g) + 6 H2(g) + 2 C* + 2 N*", "steps": [{"step": "Mo((CH3)3CN)2(N(CH3)2)2(g) → Mo((CH3)3CN)2(N(CH3)2)2*", "rev-vdW-DF2": [-3.18, 0.0, 3.7, 3.6, 3.6], "r²SCAN+rVV10": [-3.31, 0.0, 3.7, 3.6, 3.6], "optB88-vdW": [-3.28, 0.0, 3.7, 3.6, 3.6], "RPBE": [0.59, 0.59, -14.2, -13.0, -12.1]}, {"step": "Mo((CH3)3CN)2(N(CH3)2)2* → Mo((CH3)3CN)2(CH3NCH2)(N(CH3)2)* + H*", "rev-vdW-DF2": [0.08, 0.38, 9.9, 10.5, 10.9], "r²SCAN+rVV10": [0.14, 0.42, 9.5, 10.1, 10.6], "optB88-vdW": [0.15, 0.38, 10.0, 10.5, 10.9], "RPBE": [0.18, 0.38, 9.9, 10.5, 10.9], "bonds_at_the_saddle": "C–H 1.83 Å", "log10_prefactor": 13.8}, {"step": "Mo((CH3)3CN)2(CH3NCH2)(N(CH3)2)* → Mo((CH3)3CN)2(N(CH3)2)* + CH3NCH2*", "rev-vdW-DF2": [-1.46, 0.41, 8.7, 9.5, 10.0], "r²SCAN+rVV10": [-1.67, 0.39, 9.0, 9.7, 10.2], "optB88-vdW": [-1.41, 0.37, 9.2, 9.9, 10.4], "RPBE": [-1.66, 0.12, 11.9, 12.1, 12.3], "bonds_at_the_saddle": "Mo–N 3.35 Å", "log10_prefactor": 13.1}, {"step": "Mo((CH3)3CN)2(N(CH3)2)* → Mo((CH3)3CN)2* + N(CH3)2*", "rev-vdW-DF2": [-0.13, 0.42, 9.3, 10.0, 10.6], "r²SCAN+rVV10": [-0.07, 0.54, 8.0, 8.9, 9.6], "optB88-vdW": [-0.1, 0.42, 9.3, 10.0, 10.5], "RPBE": [-0.31, 0.58, 7.6, 8.6, 9.3], "bonds_at_the_saddle": "Mo–N 2.97 Å", "log10_prefactor": 13.7}, {"step": "Mo((CH3)3CN)2* → Mo((CH3)3CN)* + (CH3)3CN*", "rev-vdW-DF2": [0.47, 1.35, -1.0, 1.4, 3.1], "r²SCAN+rVV10": [0.37, 1.41, -1.6, 0.9, 2.7], "optB88-vdW": [0.52, 1.39, -1.4, 1.1, 2.9], "RPBE": [0.62, 1.62, -3.9, -0.9, 1.1], "bonds_at_the_saddle": "Mo–N 2.89 Å", "log10_prefactor": 13.3}, {"step": "Mo((CH3)3CN)* → Mo* + (CH3)3CN*", "rev-vdW-DF2": [-0.18, 0.34, 8.3, 8.9, 9.3], "r²SCAN+rVV10": [-0.2, 0.35, 8.1, 8.8, 9.3], "optB88-vdW": [-0.21, 0.31, 8.6, 9.1, 9.6], "RPBE": [0.03, 0.59, 5.6, 6.7, 7.4], "bonds_at_the_saddle": "Mo–C 3.13 Å", "log10_prefactor": 11.9}, {"step": "(CH3)3CN* → CH3C(CH2)(CH3)N* + H*", "times": "2", "rev-vdW-DF2": [0.5, 1.11, 1.9, 3.7, 5.0], "r²SCAN+rVV10": [0.62, 1.22, 0.7, 2.7, 4.1], "optB88-vdW": [0.52, 1.21, 0.8, 2.8, 4.2], "RPBE": [0.68, 1.27, 0.1, 2.3, 3.7], "bonds_at_the_saddle": "C–H 1.68 Å", "log10_prefactor": 13.4}, {"step": "CH3C(CH2)(CH3)N* → CH3C(CH2)CH3* + N*", "times": "2", "rev-vdW-DF2": [-0.34, 0.54, 7.8, 8.8, 9.5], "r²SCAN+rVV10": [0.49, 8.3, 9.2, 9.9], "optB88-vdW": [-0.31, 0.5, 8.3, 9.2, 9.8], "RPBE": [-0.14, 0.57, 7.6, 8.6, 9.3], "bonds_at_the_saddle": "C–N 2.06 Å", "log10_prefactor": 13.6}, {"step": "CH3C(CH2)CH3* → CH3C(CH2)CH3(g)", "times": "2", "rev-vdW-DF2": [1.16, 1.16, 6.4, 8.5, 10.0], "r²SCAN+rVV10": [1.3, 1.3, 4.9, 7.3, 9.0], "optB88-vdW": [1.09, 1.09, 7.2, 9.2, 10.5], "RPBE": [-0.16, 0.0, 13.0, 13.1, 13.1], "log10_prefactor": 18.7}, {"step": "N(CH3)2* → CH3NCH2* + H*", "rev-vdW-DF2": [-0.34, 0.93, 3.3, 4.8, 5.9], "r²SCAN+rVV10": [-0.47, 0.98, 2.8, 4.4, 5.5], "optB88-vdW": [-0.27, 0.94, 3.2, 4.8, 5.8], "RPBE": [0.01, 1.0, 2.5, 4.1, 5.3], "bonds_at_the_saddle": "C–H 1.66 Å", "log10_prefactor": 13.0}, {"step": "CH3NCH2* → CH3NCH* + H*", "times": "2", "rev-vdW-DF2": [-0.08, 0.59, 8.3, 9.2, 9.9], "r²SCAN+rVV10": [-0.01, 0.68, 7.3, 8.4, 9.2], "optB88-vdW": [-0.08, 0.6, 8.1, 9.0, 9.7], "RPBE": [-0.05, 0.63, 7.8, 8.8, 9.5], "bonds_at_the_saddle": "C–H 1.82 Å", "log10_prefactor": 14.4}, {"step": "CH3NCH* → CH3N* + CH*", "times": "2", "rev-vdW-DF2": [-0.93, 1.26, 0.9, 3.1, 4.7], "r²SCAN+rVV10": [-1.16, 1.29, 0.5, 2.8, 4.4], "optB88-vdW": [-0.98, 1.22, 1.3, 3.4, 5.0], "RPBE": [-0.91, 1.27, 0.8, 3.0, 4.6], "bonds_at_the_saddle": "C–N 1.99 Å", "log10_prefactor": 14.2}, {"step": "CH3N* → CH2N* + H*", "times": "2", "rev-vdW-DF2": [0.33, 0.74, 5.7, 6.8, 7.6], "r²SCAN+rVV10": [0.44, 0.84, 4.6, 5.9, 6.8], "optB88-vdW": [0.37, 0.84, 4.6, 5.9, 6.9], "RPBE": [0.5, 0.9, 4.0, 5.4, 6.4], "bonds_at_the_saddle": "C–H 1.74 Å", "log10_prefactor": 13.3}, {"step": "CH2N* → HCN* + H*", "times": "2", "rev-vdW-DF2": [0.31, 1.03, 3.3, 5.0, 6.2], "r²SCAN+rVV10": [0.33, 1.05, 3.1, 4.9, 6.1], "optB88-vdW": [0.31, 1.09, 2.7, 4.5, 5.8], "RPBE": [0.35, 1.06, 3.0, 4.8, 6.0], "bonds_at_the_saddle": "C–H 1.60 Å", "log10_prefactor": 14.1}, {"step": "HCN* → HCN(g)", "times": "2", "rev-vdW-DF2": [2.23, 2.23, -5.6, -1.6, 1.2], "r²SCAN+rVV10": [2.38, 2.38, -7.3, -3.0, 0.0], "optB88-vdW": [2.15, 2.15, -4.8, -1.0, 1.8], "RPBE": [1.48, 1.48, 2.3, 5.0, 6.8], "log10_prefactor": 18.0}, {"step": "CH* → C* + H*", "times": "2", "rev-vdW-DF2": [0.88, 1.65, -2.7, 0.1, 2.1], "r²SCAN+rVV10": [0.98, 1.81, -4.5, -1.3, 0.9], "optB88-vdW": [0.86, 1.67, -3.0, -0.1, 1.9], "RPBE": [0.94, 1.73, -3.6, -0.6, 1.5], "bonds_at_the_saddle": "C–H 1.73 Å", "log10_prefactor": 14.6}, {"step": "2 H* → H2*", "times": "6", "rev-vdW-DF2": [-0.14, 0.15, 11.0, 11.3, 11.5], "r²SCAN+rVV10": [-0.21, 0.1, 11.5, 11.7, 11.8], "optB88-vdW": [-0.1, 0.22, 10.3, 10.7, 11.0], "RPBE": [-0.2, 0.11, 11.4, 11.6, 11.8], "bonds_at_the_saddle": "H–H 1.38 Å", "log10_prefactor": 12.6}, {"step": "H2* → H2(g)", "times": "6", "rev-vdW-DF2": [0.61, 0.61, 8.6, 9.6, 10.3], "r²SCAN+rVV10": [0.69, 0.69, 7.7, 8.9, 9.7], "optB88-vdW": [0.55, 0.55, 9.3, 10.1, 10.7], "RPBE": [0.38, 0.38, 11.1, 11.6, 12.0], "log10_prefactor": 15.0}, {"step": "Mo* → Mo(s)", "reaction_energy_eV": {"rev-vdW-DF2": -1.89, "r²SCAN+rVV10": -2.04, "optB88-vdW": -1.8, "RPBE": -1.8}}, {"step": "1/2 Mo(s) + Si* → 1/2 MoSi2(s)", "times": "2", "reaction_energy_eV": {"rev-vdW-DF2": -0.36, "r²SCAN+rVV10": -0.43, "optB88-vdW": -0.25, "RPBE": -0.44}}]}, {"dose": "SiHCl3", "sum": "5 SiHCl3(g) + 2 C* + 2 N* → 3 SiCl4(g) + 2 HCN(g) + 3 HCl(g) + 2 Si*", "steps": [{"step": "SiHCl3(g) → SiHCl3*", "times": "5", "rev-vdW-DF2": [-1.82, 0.0, 4.8, 4.8, 4.8], "r²SCAN+rVV10": [-1.82, 0.0, 4.8, 4.8, 4.8], "optB88-vdW": [-1.77, 0.0, 4.8, 4.8, 4.8], "RPBE": [-0.67, 0.0, 4.8, 4.8, 4.8]}, {"step": "SiHCl3* → SiHCl2* + Cl*", "times": "2", "rev-vdW-DF2": [-0.27, 0.19, 10.8, 11.1, 11.4], "r²SCAN+rVV10": [-0.12, 0.21, 10.5, 10.9, 11.2], "optB88-vdW": [-0.31, 0.18, 10.9, 11.3, 11.5], "RPBE": [-0.05, 0.2, 10.7, 11.1, 11.3], "bonds_at_the_saddle": "Cl–Si 3.35 Å", "log10_prefactor": 12.8}, {"step": "SiHCl3* → SiCl3* + H*", "times": "3", "rev-vdW-DF2": [0.02, 0.16, 10.7, 11.0, 11.1], "r²SCAN+rVV10": [0.17, 0.23, 10.0, 10.4, 10.6], "optB88-vdW": [0.01, 0.16, 10.7, 10.9, 11.1], "RPBE": [0.16, 0.21, 10.2, 10.5, 10.8], "bonds_at_the_saddle": "Si–H 2.70 Å", "log10_prefactor": 12.3}, {"step": "SiHCl2* → SiHCl* + Cl*", "times": "2", "rev-vdW-DF2": [-0.27, 0.14, 11.9, 12.1, 12.3], "r²SCAN+rVV10": [-0.46, 0.1, 12.3, 12.5, 12.6], "optB88-vdW": [-0.24, 0.09, 12.3, 12.5, 12.6], "RPBE": [-0.54, 0.0, 13.0, 13.1, 13.1], "bonds_at_the_saddle": "Cl–Si 3.02 Å", "log10_prefactor": 13.3}, {"step": "SiHCl* → SiCl* + H*", "times": "2", "note": "Its lowest proposed path had no saddle. Any further barrier is the height of a pose on that path over the lowest one.", "rev-vdW-DF2": [0.07, 0.07, 13.0, 13.1, 13.1], "r²SCAN+rVV10": [0.12, 0.12, 12.8, 13.0, 13.1], "optB88-vdW": [0.05, 0.05, 13.0, 13.1, 13.1], "RPBE": [0.07, 0.07, 13.0, 13.1, 13.1], "log10_prefactor": 13.7}, {"step": "SiCl* → Cl* + Si*", "times": "2", "rev-vdW-DF2": [-0.42, 0.04, 11.9, 12.0, 12.0], "r²SCAN+rVV10": [-0.35, 0.18, 10.4, 10.7, 11.0], "optB88-vdW": [-0.45, 0.02, 12.1, 12.1, 12.2], "RPBE": [-0.19, 0.29, 9.3, 9.8, 10.2], "bonds_at_the_saddle": "Si–Cl 2.66 Å", "log10_prefactor": 12.3}, {"step": "SiCl3* + Cl* → SiCl4*", "times": "3", "rev-vdW-DF2": [0.46, 0.75, 4.3, 5.7, 6.7], "r²SCAN+rVV10": [0.47, 0.72, 4.6, 5.9, 6.9], "optB88-vdW": [0.45, 0.73, 4.5, 5.9, 6.9], "RPBE": [0.51, 0.75, 4.3, 5.7, 6.7], "bonds_at_the_saddle": "Si–Cl 4.05 Å", "log10_prefactor": 12.3}, {"step": "SiCl4* → SiCl4(g)", "times": "3", "rev-vdW-DF2": [1.82, 1.82, -3.1, 0.2, 2.4], "r²SCAN+rVV10": [1.62, 1.62, -0.9, 1.9, 3.9], "optB88-vdW": [1.85, 1.85, -3.3, -0.1, 2.2], "RPBE": [0.37, 0.37, 12.5, 13.0, 13.1], "log10_prefactor": 16.2}, {"step": "Cl* + H* → HCl*", "times": "3", "rev-vdW-DF2": [1.17, 1.21, 0.2, 2.5, 4.1], "r²SCAN+rVV10": [1.17, 1.2, 0.2, 2.5, 4.1], "optB88-vdW": [1.23, 1.27, -0.5, 1.9, 3.6], "RPBE": [1.1, 1.12, 1.0, 3.2, 4.7], "bonds_at_the_saddle": "Cl–H 1.34 Å", "log10_prefactor": 13.1}, {"step": "HCl* → HCl(g)", "times": "3", "rev-vdW-DF2": [0.51, 0.51, 9.6, 10.4, 10.9], "r²SCAN+rVV10": [0.55, 0.55, 9.1, 10.0, 10.6], "optB88-vdW": [0.51, 0.51, 9.5, 10.3, 10.9], "RPBE": [0.04, 0.04, 13.0, 13.1, 13.1], "log10_prefactor": 14.9}, {"step": "C* + H* → CH*", "times": "2", "rev-vdW-DF2": [-0.88, 0.77, 4.7, 6.1, 7.1], "r²SCAN+rVV10": [-0.98, 0.83, 4.0, 5.6, 6.6], "optB88-vdW": [-0.86, 0.81, 4.2, 5.7, 6.7], "RPBE": [-0.94, 0.79, 4.5, 5.9, 6.9], "bonds_at_the_saddle": "C–H 1.73 Å", "log10_prefactor": 12.9}, {"step": "CH* + N* → HCN*", "times": "2", "rev-vdW-DF2": [1.21, 2.55, -13.8, -9.0, -5.7], "r²SCAN+rVV10": [1.55, 2.99, -18.4, -12.9, -9.0], "optB88-vdW": [1.26, 2.59, -14.1, -9.3, -6.0], "RPBE": [1.07, 2.46, -12.8, -8.2, -5.0], "bonds_at_the_saddle": "C–N 2.06 Å", "log10_prefactor": 13.4}, {"step": "HCN* → HCN(g)", "times": "2", "values": "as above"}]}]}, "competing_reactions": {"fastest_steps_of_each_reactant_and_ligand": {"Mo((CH3)3CN)2(N(CH3)2)2*": [{"step": "Mo((CH3)3CN)2(N(CH3)2)2* → Mo((CH3)3CN)2(CH3NCH2)(N(CH3)2)* + H*", "values": "as above"}, {"step": "Mo((CH3)3CN)2(N(CH3)2)2* → Mo((CH3)3CN)2(N(CH3)2)* + N(CH3)2*", "note": "Its top isn't a converged saddle, but is held where a learned potential's was.", "rev-vdW-DF2": [-1.04, 8.3, 9.3, 10.0], "r²SCAN+rVV10": [-1.06, 0.51, 8.5, 9.4, 10.1], "optB88-vdW": [-0.99, 0.56, 7.9, 9.0, 9.7], "RPBE": [-1.5, 0.29, 10.8, 11.3, 11.8], "log10_prefactor": 13.9}, {"step": "Mo((CH3)3CN)2(N(CH3)2)2* → Mo((CH3)3CN)(N(CH3)2)2* + (CH3)3CN*", "rev-vdW-DF2": [-1.88, 0.5, 7.3, 8.2, 8.8], "r²SCAN+rVV10": [-2.14, 0.45, 7.7, 8.5, 9.1], "optB88-vdW": [-1.78, 0.55, 6.7, 7.7, 8.4], "RPBE": [-2.04, 0.56, 6.6, 7.6, 8.3], "bonds_at_the_saddle": "Mo–N 2.98 Å", "log10_prefactor": 12.5}, {"step": "Mo((CH3)3CN)2(N(CH3)2)2* → Mo((CH3)3CN)2(N(CH3)2)2(g)", "rev-vdW-DF2": [3.18, 3.18, -9.4, -3.6, 0.5], "r²SCAN+rVV10": [3.31, 3.31, -10.8, -4.7, -0.4], "optB88-vdW": [3.28, 3.28, -10.4, -4.4, -0.1], "RPBE": [-0.59, 0.0, 13.0, 13.1, 13.1], "log10_prefactor": 24.4}], "SiHCl3*": [{"step": "SiHCl3* → SiHCl2* + Cl*", "values": "as above"}, {"step": "SiHCl3* → SiCl3* + H*", "values": "as above"}, {"step": "SiHCl3* → SiHCl3(g)", "rev-vdW-DF2": [1.82, 1.82, -2.5, 0.8, 3.0], "r²SCAN+rVV10": [1.82, 1.82, -2.5, 0.8, 3.1], "optB88-vdW": [1.77, 1.77, -1.9, 1.2, 3.4], "RPBE": [0.67, 0.67, 9.8, 10.9, 11.7], "log10_prefactor": 16.8}], "H2*": [{"step": "H2* → 2 H*", "rev-vdW-DF2": [0.14, 0.29, 10.7, 11.1, 11.4], "r²SCAN+rVV10": [0.21, 0.31, 10.4, 10.9, 11.2], "optB88-vdW": [0.1, 0.32, 10.4, 10.8, 11.2], "RPBE": [0.2, 0.31, 10.5, 10.9, 11.2], "bonds_at_the_saddle": "H–H 1.38 Å", "log10_prefactor": 13.6}, {"step": "H2* → H2(g)", "values": "as above"}], "(CH3)3CN*": [{"step": "(CH3)3CN* → CH3C(CH2)(CH3)N* + H*", "values": "as above"}], "N(CH3)2*": [{"step": "N(CH3)2* → CH3NCH2* + H*", "values": "as above"}]}, "the_precursor_alone": {"about": "One dose and purge of the precursor on the clean face at 400 °C, in rev-vdW-DF2's simulation.", "gases_given_off_less_taken_up_per_nm2": {"H2(g)": 6.5, "CH3C(CH2)CH3(g)": 2.5, "HCN(g)": 2.0, "Mo((CH3)3CN)2(N(CH3)2)2(g)": -1.2, "CH3NCH2(g)": 0.49, "N2(g)": 0.044}, "left_on_each_nm2": {"N*": 2.4, "C*": 0.98, "Si*": 0.9, "C2*": 0.5}, "one_of_its_routes": "3/7 MoSi2(s) + Mo((CH3)3CN)2(N(CH3)2)2(g) → 2/7 Mo5Si3(s) + 2 CH3C(CH2)CH3(g) + 2 CH3NCH2(g) + 2 H2(g) + 2 N*", "steps": [{"step": "Mo((CH3)3CN)2(N(CH3)2)2(g) → Mo((CH3)3CN)2(N(CH3)2)2*", "values": "as above"}, {"step": "Mo((CH3)3CN)2(N(CH3)2)2* → Mo((CH3)3CN)2(CH3NCH2)(N(CH3)2)* + H*", "values": "as above"}, {"step": "Mo((CH3)3CN)2(CH3NCH2)(N(CH3)2)* → Mo((CH3)3CN)2(N(CH3)2)* + CH3NCH2*", "values": "as above"}, {"step": "Mo((CH3)3CN)2(N(CH3)2)* → Mo((CH3)3CN)2* + N(CH3)2*", "values": "as above"}, {"step": "Mo((CH3)3CN)2* → Mo((CH3)3CN)* + (CH3)3CN*", "values": "as above"}, {"step": "Mo((CH3)3CN)* → Mo* + (CH3)3CN*", "values": "as above"}, {"step": "(CH3)3CN* → CH3C(CH2)(CH3)N* + H*", "times": "2", "values": "as above"}, {"step": "CH3C(CH2)(CH3)N* → CH3C(CH2)CH3* + N*", "times": "2", "values": "as above"}, {"step": "CH3C(CH2)CH3* → CH3C(CH2)CH3(g)", "times": "2", "values": "as above"}, {"step": "N(CH3)2* → CH3NCH2* + H*", "values": "as above"}, {"step": "CH3NCH2* → CH3NCH2(g)", "times": "2", "rev-vdW-DF2": [2.15, 2.15, -4.0, -0.1, 2.6], "r²SCAN+rVV10": [2.36, 2.36, -6.2, -2.0, 1.0], "optB88-vdW": [2.09, 2.09, -3.3, 0.4, 3.0], "RPBE": [1.02, 1.02, 8.0, 9.8, 11.0], "log10_prefactor": 18.8}, {"step": "2 H* → H2*", "times": "2", "values": "as above"}, {"step": "H2* → H2(g)", "times": "2", "values": "as above"}, {"step": "Mo* → Mo(s)", "values": "as above"}, {"step": "5/7 MoSi2(s) → 1/7 Mo5Si3(s) + Si*", "times": "3/5", "reaction_energy_eV": {"rev-vdW-DF2": 0.23, "r²SCAN+rVV10": 0.28, "optB88-vdW": 0.11, "RPBE": 0.3}}, {"step": "5/3 Mo(s) + Si* → 1/3 Mo5Si3(s)", "times": "3/5", "reaction_energy_eV": {"rev-vdW-DF2": -0.68, "r²SCAN+rVV10": -0.79, "optB88-vdW": -0.56, "RPBE": -0.77}}]}, "by_thermodynamics": {"about": "Each reactant's most favourable overall reaction by itself or with the film, whatever its rate, among the calculated solids and this network's gases, by rev-vdW-DF2's free energy at 300 °C.", "Mo((CH3)3CN)2(N(CH3)2)2": {"reaction": "13/6 MoSi2(s) + Mo((CH3)3CN)2(N(CH3)2)2(g) → Si3N4(s) + 19/6 MoC(s) + 4/3 SiC(s) + 15/2 CH4(g)", "electronic energy, and free energy at 200, 300 and 400 °C with each gas at 1 bar, in eV": {"rev-vdW-DF2": [-10.04, -14.23, -14.95, -15.66], "r²SCAN+rVV10": [-10.97, -15.16, -15.88, -16.59], "optB88-vdW": [-10.77, -14.96, -15.68, -16.39], "RPBE": [-8.23, -12.43, -13.14, -13.85]}, "agreement": "The functionals agree on the sign at 300 °C, where they differ by up to 2.74 eV, or 18% of its mean size."}, "SiHCl3": {"reaction": "SiHCl3(g) → 1/4 Si(s) + 3/4 SiCl4(g) + 1/2 H2(g)", "electronic energy, and free energy at 200, 300 and 400 °C with each gas at 1 bar, in eV": {"rev-vdW-DF2": [-0.01, -0.08, -0.09, -0.1], "r²SCAN+rVV10": [0.0, -0.07, -0.08, -0.09], "optB88-vdW": [0.0, -0.06, -0.07, -0.09], "RPBE": [0.08, 0.01, 0.0, -0.01]}, "agreement": "The functionals disagree on the sign at 300 °C, where they differ by up to 0.09 eV."}, "H2": "none"}, "decomposition_in_the_gas": {"method": "Single points in Gaussian bases in our DFT code, on PBE0-D3(BJ) structures, for the single steps that a search with the learned potential OrbMol-v2 found likeliest. Saddles have transition-state theory's rates, and bonds that break without one a ceiling, from rejoining at every collision. The rates are for 10 Pa of the vapour in 100 Pa of N2, and are forward ones alone, so less is lost where the products rejoin. Surfaces, chains and routes of several steps aren't counted, and can be far faster. Against 5 measured rates of silanes' and aluminium alkyls' eliminations at high pressure, the rates were off by a mean factor of 18.1 in ωB97M-V, 19.8 in PBE0-D3(BJ) and 86.0 in r²SCAN-D4. As free-energy barriers, in ωB97M-V, 8 differences between them of over 0.2 eV (0.68 on average) were 29% off, and 100% had the right sign. So ωB97M-V missed our pass mark (tenfold, with differences under 50% off and 85% right in sign). No transition metal's rate was checked, nor the slowing at low pressure. These rates aren't in the simulation.", "Mo((CH3)3CN)2(N(CH3)2)2": {"fastest_at_400_°C": "Mo((CH3)3CN)2(N(CH3)2)2 → Mo(CH3C(CH3)N)((CH3)3CN)(N(CH3)2)2 + CH3", "log10 of a ceiling on the calculated channels' forward rate per second at 200, 300 and 400 °C": {"ωB97M-V": [-6.4, -2.9, 0.1], "PBE0-D3(BJ)": [-5.2, -2.0, 0.5], "r²SCAN-D4": [-5.2, -1.6, 1.5], "ωB97M(2)": [-6.3, -3.0, -0.6]}}, "SiHCl3": {"fastest_at_400_°C": "SiHCl3 → SiCl2 + HCl", "log10 of the calculated channels' forward rate per second at 200, 300 and 400 °C": {"ωB97M-V": [-18.0, -12.5, -8.6], "PBE0-D3(BJ)": [-16.2, -11.0, -7.4], "r²SCAN-D4": [-15.6, -10.5, -7.0], "ωB97M(2)": [-18.8, -13.1, -9.2], "CCSD(T)": [-18.4, -12.8, -8.9]}}, "H2": {"fastest_at_400_°C": "H2 → 2 H", "log10 of a ceiling on the calculated channels' forward rate per second at 200, 300 and 400 °C": {"ωB97M-V": [-39.8, -31.6, -25.8], "PBE0-D3(BJ)": [-38.0, -30.1, -24.5], "r²SCAN-D4": [-39.4, -31.3, -25.6], "ωB97M(2)": [-39.8, -31.6, -25.8], "CCSD(T)": [-40.2, -31.9, -26.1]}}}}, "simulated_growth": {"about": "Simulated every 25 °C. Growth is the metal's atoms a nm² in the last cycle, and counts from 0.15. It's unlimited, as in chemical vapour deposition, if it's over 30 or if a dose of the precursor by itself still deposits over a quarter as much after 200 to 1,900 s of it, on the shared steps, which lack any traps or routes that this cycle's add. That deposit may then still be changing, by tenfold or more. What one reactant deposits otherwise is named at about that share, and etching is a net loss of the metal. Such rates assume an endless supply of gas. Self-limited growth needn't be saturated, since the cycle may clear the residues that stop a reactant by itself. A window is where growth is self-limited, the metal's share of the deposit is within 9 at.% of the film's, the precursor doesn't go on depositing with its residues, and no foreign solid is named. One is named only if it's favoured at the end of every dose (in unlimited growth, of the precursor's), among the elements and the incomplete set of compounds, nearly all binary, that were calculated. The face also has to hold over one atom a nm² of each of its foreign elements, even if only in whole ligands, so a solid may be favoured within a window too. Of several, the one that gains most for each of its atoms is named, though another may be more stable. All four functionals put every checked deposition from a halide, a carbonyl or RuO4 too far uphill, by about half of its enthalpy's mean size, so a lack of growth, or etching, may be false even where they agree.", "doubt": "Any metal from the precursor by itself grows at this compound face's rates, though it would soon cover the face, so such growth may be false. The precursor's carbon has no sink in the model's main runs, so any that stays shuts the face, and limits the growth by assumption. A lack of deposition by the precursor alone, or a window's upper end, is therefore no sign that it's stable. In the other limit, if its carbon can also become graphite with no barrier, which may be too easy, the precursor alone first goes on depositing at 400 °C in rev-vdW-DF2. Only bare C atoms and chains become graphite, so any other fragments can jam the face, and delay that by over 100 K. Near or below the simulated amounts of N*, DFT's layers rebuild the face or react, so their saturation is unsure, and a real face may go on reacting.", "rev-vdW-DF2": {"outcomes": {"50 to 350 °C": "no growth of MoSi2, with solid Si3N4 favoured", "375 to 550 °C": "self-limited growth, with solid Si3N4 favoured", "575 to 650 °C": "self-limited growth, with solid SiC favoured"}, "°C": [100, 150, 200, 250, 300, 350, 400], "Mo in a cycle": [0, 0.011, 0, 0, 0.015, 0.11, 0.35], "Si in a cycle": [0, 0.022, 0.0079, 0, 0.03, 0.22, 0.71], "Mo from the precursor alone, with no sink for its carbon": [0, 0.022, 0, 0.005, 0, 0.01, 0.025], "Mo from the precursor alone, if its residues can form solids, and its carbon graphite, with no barrier": [0, 0.018, 0.015, 0.027, 0.0063, 0.028, 0.25], "still_changing_in_the_last_cycle": "150 °C", "C left in broken ligands by its first dose": [5.0, 4.9, 5.1, 4.6, 2.4, 1.8, 2.0], "at_350_°C_where_the_cycles_give_no_growth": {"left_on_each_nm2": {"Si*": 12, "N*": 4.5}, "most_limiting_step": "2 N* → N2*, in the dose and purge of SiHCl3. Its barrier on the bare face is 2.87 eV. Made ten times faster both ways, it raises the growth a few cycles later from 0.11 to 0.4, the most of 36 tried that pile up no residue. Over the last 20 of 200 more cycles the mean growth is 0.4 with that haste, and 0.11 without."}}, "r²SCAN+rVV10": {"outcomes": {"50 to 600 °C": "no growth of MoSi2, with solid Si3N4 favoured", "625 to 650 °C": "self-limited growth, with solid Si3N4 favoured"}, "°C": [100, 150, 200, 250, 300, 350, 400], "Mo in a cycle": [0, 0.017, 0, 0, 0, 0, 0.0062], "Si in a cycle": [0, 0.034, 0.0073, 0.0057, 0, 0, 0.013], "Mo from the precursor alone, with no sink for its carbon": [0, 0.0087, 0, 0, 0, 0, 0], "Mo from the precursor alone, if its residues can form solids, and its carbon graphite, with no barrier": [0, 0.0098, 0, 0, 0.0085, 0.005, 0.0052], "still_changing_in_the_last_cycle": "150 to 175 °C", "C left in broken ligands by its first dose": [4.7, 4.5, 4.3, 5.1, 4.3, 2.1, 1.7], "at_400_°C_where_the_cycles_give_no_growth": {"left_on_each_nm2": {"Si*": 12, "N*": 5.1}, "most_limiting_step": "2 N* → N2*, in the dose and purge of SiHCl3. Its barrier on the bare face is 3.35 eV. Made ten times faster both ways, it raises the growth a few cycles later from 0.0062 to 0.015, the most of 39 tried that pile up no residue. Over the last 20 of 200 more cycles the mean growth is 0.026 with that haste, and 0.006 without."}}, "optB88-vdW": {"outcomes": {"50 to 375 °C": "no growth of MoSi2, with solid Si3N4 favoured", "400 to 575 °C": "self-limited growth, with solid Si3N4 favoured", "600 to 625 °C": "self-limited growth, with solid SiC favoured", "650 °C": "self-limited growth, with solid SiC favoured; the precursor by itself deposits more if its residues can form MoC"}, "°C": [100, 150, 200, 250, 300, 350, 400], "Mo in a cycle": [0, 0.02, 0, 0, 0.018, 0.055, 0.32], "Si in a cycle": [0, 0.041, 0, 0, 0.036, 0.11, 0.63], "Mo from the precursor alone, with no sink for its carbon": [0, 0.0086, 0.023, 0, 0.0084, 0.0091, 0.027], "Mo from the precursor alone, if its residues can form solids, and its carbon graphite, with no barrier": [0, 0.0093, 0.026, 0.013, 0.013, 0.017, 0.17], "still_changing_in_the_last_cycle": "150 to 175 and 300 °C", "earlier_cycles_that_did_grow_where_the_last_doesn't,_if_ten_or_more": {"175 °C": 14, "200 °C": 10, "225 °C": 11}, "C left in broken ligands by its first dose": [5.0, 5.0, 5.1, 4.3, 1.6, 2.1, 2.4], "at_375_°C_where_the_cycles_give_no_growth": {"left_on_each_nm2": {"Si*": 11, "N*": 5.1}, "most_limiting_step": "2 N* → N2*, in the dose and purge of SiHCl3. Its barrier on the bare face is 2.92 eV. Made ten times faster both ways, it raises the growth a few cycles later from 0.14 to 0.48, the most of 39 tried that pile up no residue. Over the last 20 of 200 more cycles the mean growth is 0.48 with that haste, and 0.14 without."}}, "RPBE": {"outcomes": {"50 to 400 °C": "no growth of MoSi2", "425 to 650 °C": "etching; a dose converts or removes nearly all of the main solid within reach, so the amounts may depend on that assumed depth"}, "°C": [100, 150, 200, 250, 300, 350, 400], "Mo in a cycle": [0, 0, 0, 0, 0, 0, -0.13], "Si in a cycle": [0, 0, 0, 0, 0, 0, -0.26], "Mo from the precursor alone, with no sink for its carbon": [0, 0, 0, 0, 0, 0, 0], "Mo from the precursor alone, if its residues can form solids, and its carbon graphite, with no barrier": [0, 0, 0, 0, 0, 0, 0], "C left in broken ligands by its first dose": [0, 0, 0, 0, 0, 0, 0], "at_400_°C_where_the_cycles_give_no_growth": {"left_on_each_nm2": {}}}, "rev-vdW-DF2, if every adsorbate crowds every other": {"50 to 325 °C": "no growth of MoSi2, with solid Si3N4 favoured", "350 to 450 °C": "no growth of MoSi2", "475 to 625 °C": "self-limited growth", "650 °C": "self-limited growth; the precursor by itself deposits more if its residues can form MoC"}, "rev-vdW-DF2, if a metal atom can join or leave the film with one halogen, as at a kink": {"50 to 350 °C": "no growth of MoSi2, with solid Si3N4 favoured", "375 to 550 °C": "self-limited growth, with solid Si3N4 favoured", "575 to 650 °C": "self-limited growth, with solid SiC favoured"}}, "one_simulated_cycle": {"about": "Cycle 13 of rev-vdW-DF2's simulation at 400 °C, on each nm². Only the largest amounts are given.", "doses": [{"dose": "Mo((CH3)3CN)2(N(CH3)2)2", "gases_given_off_less_taken_up": {"H2(g)": 1.9, "CH3C(CH2)CH3(g)": 0.71, "HCN(g)": 0.61, "Mo((CH3)3CN)2(N(CH3)2)2(g)": -0.35, "N2(g)": 0.12, "CH3NCH2(g)": 0.099}, "left_after_its_purge": {"Si*": 11, "N*": 3.5, "C*": 0.49, "C2*": 0.056}, "change_in_solids": {"MoSi2(s)": 0.35}}, {"dose": "SiHCl3", "gases_given_off_less_taken_up": {"SiHCl3(g)": -180000, "SiCl4(g)": 92000, "SiCl2(g)": 92000, "H2(g)": 92000, "SiH2Cl2(g)": 71, "HCl(g)": 13, "N2(g)": 0.14}, "left_after_its_purge": {"Si*": 11, "N*": 3.2, "C*": 0.34, "SiCl*": 0.14, "Cl*": 0.11}, "change_in_solids": {}}, {"dose": "H2", "gases_given_off_less_taken_up": {"H2(g)": -0.83, "CH4(g)": 0.34, "HCl(g)": 0.26, "N2(g)": 0.068, "C2H2(g)": 0.009, "HCN(g)": 0.0076, "C2H4(g)": 0.0072}, "left_after_its_purge": {"Si*": 12, "N*": 3.1}, "change_in_solids": {}}]}, "simulated_window_up_to_400_°C": {"rev-vdW-DF2": "none", "r²SCAN+rVV10": "none", "optB88-vdW": "none", "RPBE": "none", "agreement": "No functional has one.", "rev-vdW-DF2, if every adsorbate crowds every other": "none", "rev-vdW-DF2, if a metal atom can join or leave the film with one halogen, as at a kink": "none", "self-limited growth, without the window's other conditions": {"rev-vdW-DF2": "375 to 400 °C", "r²SCAN+rVV10": "none", "optB88-vdW": "400 °C", "RPBE": "none"}}}